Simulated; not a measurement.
{"material": "amorphous Zn₄₉Si₃₀In₂₁ oxide", "nominal_atomic_percent": {"In": 8.73, "O": 58.42, "Si": 12.47, "Zn": 20.37}, "how_its_cells_were_made": "The learned potential PET-MAD-S 1.6 cooled 6 melts of about 98 atoms (starting temperature 3400 to 4000 K) at 75 to 88 K/ps, with its pressure corrected to DFT's, to 45% of their starting temperature, and then to 300 K in a few ps. VASP, in r²SCAN+rVV10 without spin, then relaxed each glass's atoms and volume at 0 K. Springs kept the hot anions from pairing. So fast a quench leaves more disorder than a real glass has, and the composition may really crystallise or unmix.", "cell": "Number 6 of 6. One cell's values scatter about the glass's.", "atoms_in_the_cell": {"In": 10, "O": 59, "Si": 12, "Zn": 20}, "structure": {"method": "A learned potential's quench, last relaxed in r²SCAN+rVV10 by our DFT code.", "cubic_cell_side_angstrom": 10.761, "positions_angstrom": {"In": [[6.91, 4.13, 6.72], [1.64, 9.44, 1.75], [9.61, 0.33, 2.19], [6.4, 4.56, 10.08], [10.28, 5.44, 2.36], [10.3, 4.93, 5.47], [2.0, 2.43, 6.13], [2.64, 4.25, 3.37], [6.09, 9.16, 8.13], [7.24, 1.49, 8.4]], "O": [[0.9, 0.57, 2.34], [7.9, 8.12, 0.26], [0.13, 1.1, 8.91], [4.89, 8.74, 9.77], [2.27, 8.98, 5.84], [1.68, 7.37, 9.31], [9.71, 2.28, 1.24], [3.35, 6.76, 5.49], [9.31, 6.82, 8.68], [9.17, 1.28, 4.0], [3.76, 2.6, 2.42], [7.89, 10.65, 1.15], [2.58, 7.53, 1.1], [6.8, 6.91, 3.59], [0.97, 3.98, 1.66], [4.74, 8.94, 4.66], [3.33, 10.22, 2.85], [0.47, 3.66, 6.85], [3.6, 1.21, 5.35], [2.88, 2.17, 8.08], [4.6, 3.66, 10.69], [4.82, 1.1, 0.51], [5.94, 6.11, 0.57], [1.51, 2.63, 4.11], [5.48, 5.53, 6.04], [0.12, 6.6, 0.6], [9.61, 9.78, 9.89], [7.02, 5.67, 8.42], [9.53, 6.94, 3.58], [8.76, 4.83, 0.88], [1.01, 5.46, 3.94], [0.29, 9.43, 7.7], [0.67, 6.38, 6.6], [7.8, 2.91, 10.16], [2.46, 10.09, 10.65], [7.25, 2.81, 1.96], [10.05, 9.07, 1.97], [9.48, 4.03, 3.78], [8.48, 5.76, 6.27], [5.83, 3.19, 8.28], [6.39, 3.36, 4.76], [7.51, 8.0, 7.02], [0.53, 3.97, 9.56], [8.46, 2.86, 7.34], [0.83, 0.52, 6.01], [2.38, 5.24, 10.72], [2.66, 10.38, 7.92], [7.14, 10.37, 9.54], [5.76, 0.38, 3.45], [1.01, 8.42, 3.62], [4.17, 5.49, 2.93], [9.3, 9.17, 4.67], [5.37, 8.97, 1.97], [3.38, 5.23, 7.82], [4.41, 8.32, 7.25], [2.41, 2.48, 0.11], [5.92, 0.32, 7.27], [3.28, 4.13, 5.47], [8.9, 0.13, 7.45]], "Si": [[3.8, 8.32, 5.8], [4.84, 9.79, 3.26], [8.43, 3.19, 0.88], [8.08, 6.6, 7.64], [1.64, 6.72, 0.05], [1.46, 3.86, 0.12], [1.55, 10.08, 6.79], [3.9, 5.39, 6.27], [8.12, 9.67, 10.63], [10.15, 8.43, 3.47], [3.97, 2.45, 0.82], [10.05, 10.54, 8.51]], "Zn": [[6.41, 1.06, 1.7], [6.71, 7.48, 1.76], [4.21, 6.36, 1.25], [5.75, 5.39, 3.99], [3.13, 8.72, 9.09], [0.2, 7.52, 8.05], [1.43, 5.02, 7.95], [7.9, 7.63, 4.94], [1.46, 7.08, 4.9], [4.44, 9.92, 0.4], [4.15, 0.86, 7.25], [10.73, 2.57, 3.02], [5.16, 1.92, 4.54], [2.49, 1.08, 3.45], [9.53, 0.21, 5.56], [3.99, 3.56, 8.74], [7.96, 2.8, 3.84], [9.06, 6.61, 10.6], [10.14, 2.85, 8.31], [2.02, 0.89, 9.52]]}}, "density": {"method": "The volume that VASP's r²SCAN+rVV10 gave after the learned potential's quench.", "known_error": "It was 4% from the measured density (root mean square) in 45 oxide glasses and dense films.", "g_per_cm3": 4.98}, "thermal_conductivity": {"method": "Calculated by the harmonic theory of Allen and Feldman, in r²SCAN+rVV10 without spin, by our plane-wave PAW DFT code. That relaxed the cell's atoms again at its volume, to 0.003 eV/Å, and found its force constants by perturbation theory, at 500 eV and Γ. They were interpolated to 4×4×4 wavevectors, with the long-ranged forces of the Born charges. A mode's diffusivity sums its couplings to the others by the heat flux, and we gave that sum's delta function a Gaussian's standard deviation of 1.1 meV, which is four spacings of the lower half of the modes. The modes have Bose–Einstein statistics, and the structure is frozen at every temperature. Anharmonicity, the long free paths of sound waves, any electrons' heat and a film's interfaces are left out.", "known_error": "It usually reads low, and it failed its check on films. For about 55 bulk oxide glasses at room temperature, it gave a median 0.8 of the measured value, and 0.65 to 1.1 for eight in ten. About a quarter of those were measured as diffusivities, which we multiplied by our own heat capacities. For 19 oxide and nitride films the median was 0.8 too, but that range was 0.5 to 1.6, and it predicted the changes between one laboratory's films no better than assuming none. In–Zn and In–Ga–Zn oxides read 0.45 to 0.75, and no oxide of Hf or Zr could be checked. Other temperatures are nearly unchecked, and the cold values can be much lower still, as Si₃N₄'s was at 100 K.", "at_300_k_w_per_m_k": 0.658, "along_x_y_and_z_at_300_k_w_per_m_k": [0.637, 0.673, 0.664], "by_temperature_w_per_m_k": {"100 K": 0.387, "150 K": 0.498, "200 K": 0.571, "250 K": 0.622, "300 K": 0.658, "400 K": 0.705, "500 K": 0.732, "600 K": 0.749}}, "dielectric_response": {"method": "Perturbation theory in r²SCAN+rVV10 by our DFT code, on a shifted 2×2×2 mesh, with the ions' part from the harmonic modes at Γ. One soft mode can dominate that part in a cell.", "known_error": "These weren't themselves checked against measurements. In 356 oxide cells both constants were a median 2% above those of a method in VASP, whose static constant erred by about 25% against measured oxides. That one was 1.6 to 1.8 times too high for five of nine films with much La or Zr, and only 0.4 to 0.6 of the four highest measured constants, those of Nb₂O₅, SrTa₂O₆, LaLuO₃ and a bismuth borate.", "electronic_dielectric_constant": 3.46, "static_dielectric_constant": 10.4, "mean_born_charges_e": {"In": 3.16, "O": -1.91, "Si": 3.2, "Zn": 2.13}}, "run_times": ["r²SCAN+rVV10 relaxation, perturbation theory with a field and Allen–Feldman sums in our DFT code (101 atoms): 531 s on 16 vCPUs (AMD EPYC)."]}